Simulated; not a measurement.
{"formula": "GdPt2", "space_group": "Fd-3m", "property": "relaxed structure and ground state", "method": {"name": "PBE", "program": "dft", "in_general": "The crystal is relaxed with density functional theory in a plane-wave PAW code, using PBE, a GGA functional, with spin. DFT starts from a learned potential's guess (PET-MAD or PET-OMat) where that lies near the starting structure, and from the starting structure too where the guess goes far. A few collinear magnetic orders are tried wherever a moment survives, and the relaxation keeps the starting symmetry unless such an order lowers it. All this is at 0 K, for perfectly ordered crystals, without zero-point energy, spin–orbit coupling, a Hubbard U or long-range dispersion forces."}, "values": {"volume_Å3_per_atom": 19.21, "density_g_per_cm3": 15.77, "formation_energy_eV_per_atom": -1.093, "band_gap_eV": 0.0, "magnetic_order": "antiferromagnetic", "net_spin_moment_μB_per_formula_unit": 0.0, "largest_atomic_spin_moment_μB": 6.95}, "structure": {"origin_choice": 2, "cell": {"a": 7.726}, "sites": [["Gd", "8a", 0.125, 0.125, 0.125], ["Pt", "16d", 0.5, 0.5, 0.5]], "relaxed_in": "PBE", "starting_structure": "a measured one from the Crystallography Open Database", "before_relaxation": {"space_group": "Fd-3m", "origin_choice": 2, "cell": {"a": 7.634}, "sites": [["Gd", "8a", 0.125, 0.125, 0.125], ["Pt", "16d", 0.5, 0.5, 0.5]]}}, "measured": ["Measured at an unlisted temperature: a = 7.634 Å (Journal of Physics F 6, 1125, 1976; COD 1522996). The relaxed volume is 3.7% larger."], "notes_on_the_results": {"notes": ["Relaxed GdPt₂: space group Fd-3m, 6 atoms in the primitive cell, 19.21 Å³ per atom, 15.77 g/cm³", "Neighbours: Gd has 12 Pt at 3.20 Å and 4 Gd at 3.35 Å. Pt has 6 Pt at 2.73 Å and 6 Gd at 3.20 Å [icosahedron].", "Formation energy: −1.093 eV per atom, from hcp Gd (space group P6_3/mmc, antiferromagnetic in PBE, unlike the real metal) and fcc Pt (space group Fm-3m).", "Magnetism: undecided, since the lowest states are too close to rank with confidence. One has a net moment of 7.0 μB per formula unit, and the results here are for another, which is antiferromagnetic, with no net moment. Spins are opposed in 3/4 of the Gd–Gd pairs at 3.35 Å. The spins form (111) layers 1.1 to 3.3 Å apart, two up and two down. The moments within atomic spheres, whose radii are about 0.4 of each atom's shortest bond and so grow with it, are Gd ±6.95 μB.", "This is the lowest state found from five collinear starts. On the structure relaxed from parallel spins, rougher runs with fewer k-points give the states these energies in meV per Gd, by the share of Gd–Gd pairs that are opposed: this order (3/4 at 3.35 Å), −1.6; all at 3.35 Å, −0.9; half at 3.35 Å, −0.7; parallel, 0. With the full k-points, and relaxed only where that promised a gain, this state lies 2.0 meV per Gd below parallel spins. This order promised next to none, so its structure is the one to which the parallel start relaxed. The list leaves out further states, from +0.2 up.", "Band gap (PBE): none, so it is a metal. The density of states at the Fermi level, averaged over about 0.1 eV, is 0.49 per eV per atom."]}, "run_times": {"this_calculation": ["PBE single point, 10 runs (spin-polarised): from 4 s (6 atoms, 7×7×7 k-mesh, light settings) to 21 s (12 atoms, 256 k-points, light settings) on 4 vCPUs, summing to 1.8 min.", "PBE single point (12 atoms, 512 k-points, spin-polarised): 23 s on 16 vCPUs (Intel Xeon).", "PBE relaxation (6 atoms, 7×7×7 k-mesh, spin-polarised, 5 steps): 9 s on 4 vCPUs (Intel Xeon).", "PBE single point with band energies (12 atoms, 512 k-points, bands at 98 k-points, spin-polarised): 29 s on 16 vCPUs (Intel Xeon).", "Together these used 22 vCPU-minutes."]}}